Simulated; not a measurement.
{"formula": "Sc5In2Si2", "space_group": "Cmce", "property": "relaxed structure and formation energy", "method": {"name": "r²SCAN", "program": "dft", "known_error": "On alloys and other crystals with few anions or none in our tests, it missed measured formation enthalpies by 0.05 eV per atom and volumes by 1.5% on average. Its competing phases and elements may have used any of our builds. Put on one zero, their energies agreed within 0.13 meV per atom in nine of ten, but about one magnetic run in fifty ended in another state."}, "notes": ["A learned potential took the relaxation's first steps, and DFT finished it. No distortion of lower symmetry was looked for, except any that an order of spins or orbitals brings, so the crystal may be unstable against one.", "The hull is built from a list of measured and predicted phases of these elements, in the same method. Most of those were relaxed by a learned potential and then loosely by DFT, which in a few left the potential's cell as it was.", "In our tests the cohesive energies of 22 transition metals missed by 0.4 eV per atom on average, and a compound carries its elements' errors in proportion.", "The states at the Fermi level are averaged over about 0.1 eV.", "A label such as Sc1 counts that element's sites, in the structure's order.", "The formation energy is relative to hcp Sc (ferromagnetic in r²SCAN, unlike the real metal; the moments lower that metal by about 40 meV per Sc atom), tetragonal In and diamond Si.", "Our list of phases has no other structure of this formula, so none was compared."], "values": {"formation_energy_eV_per_atom": -0.651, "energy_above_hull_meV_per_atom": 53, "cohesive_energy_eV_per_atom": 4.46, "band_gap_eV": 0.0, "states_at_fermi_level_per_eV_per_atom": 0.84, "unenhanced_sommerfeld_coefficient_mJ_per_K2_per_mol_of_atoms": 1.98, "density_g_per_cm3": 4.43, "volume_Å3_per_atom": 21.29, "magnetic_order": "none", "dimensions_of_bonding": 3, "is_polar": false, "nearest_neighbours_Å": {"Si–Si": 2.5, "Sc–Si": 2.7, "Sc–In": 2.96}, "neighbours": {"Sc1": "4 Si (2 at 2.83 and 2 at 2.85 Å), 8 Sc (4 at 3.19 and 4 at 3.20 Å) and 2 In at 3.32 Å", "Sc2": "3 Si (1 at 2.70, 1 at 2.85 and 1 at 2.86 Å), 3 In (1 at 2.96, 1 at 3.02 and 1 at 3.04 Å) and 8 Sc (2 at 3.19 to 3.20 and 6 at 3.63 to 3.73 Å)", "In": "7 Sc at 2.96 to 3.32 Å and 4 In (2 at 3.67 and 2 at 3.68 Å)", "Si": "1 Si at 2.50 Å and 8 Sc at 2.70 to 2.86 Å"}, "lowest_mixture_of_other_formulas": [{"formula": "ScIn", "space_group": "P4/mmm", "share_of_atoms": 0.444, "formation_energy_eV_per_atom": -0.556, "structure_is_from": "the Materials Project"}, {"formula": "Sc5Si3", "space_group": "P6_3/mcm", "share_of_atoms": 0.444, "formation_energy_eV_per_atom": -0.81, "structure_is_from": "the Materials Project"}, {"formula": "ScSi", "space_group": "Cmcm", "share_of_atoms": 0.111, "formation_energy_eV_per_atom": -0.87, "structure_is_from": "the Materials Project"}], "energy_above_that_mixture_meV_per_atom": 53}, "structure": {"cell": {"a": 14.938, "b": 7.181, "c": 7.144}, "sites": [["Sc", "4a", 0, 0, 0], ["Sc", "16g", 0.1215, 0.1808, 0.3213], ["In", "8d", 0.2223, 0, 0], ["Si", "8f", 0, 0.1225, 0.6238]], "relaxed_in": "r²SCAN", "before_relaxation": {"source": "a calculated one from the Alexandria database", "space_group": "Cmce", "cell": {"a": 15.071, "b": 7.15, "c": 7.133}, "sites": [["Sc", "4a", 0, 0, 0], ["Sc", "16g", 0.1205, 0.1819, 0.3205], ["In", "8d", 0.2237, 0, 0], ["Si", "8f", 0, 0.1222, 0.6234]]}}, "notes_on_the_results": {"notes": ["No lower state came from starting with parallel or opposed spins."]}, "run_times": {"relaxation_and_ground_state": ["The learned potential PET-MAD, first guess at the structure, which DFT may not use (18 atoms): 14 s on 4 vCPUs (Intel Xeon).", "r²SCAN single point, 2 runs (18 atoms): 20 s (36 k-points, spin-polarised) and 27 s (128 k-points, light settings) on 4 vCPUs.", "r²SCAN single point, 16 runs: from 9 s (18 atoms, 160 k-points, light settings) to 1.8 min (36 atoms, 80 k-points, spin-polarised, light settings) on 16 vCPUs (AMD EPYC), summing to 8.6 min.", "r²SCAN relaxation (18 atoms, 120 k-points, 5 steps): 18 s on 16 vCPUs (AMD EPYC).", "r²SCAN single point with band energies (18 atoms, 128 k-points, bands at 127 k-points): 20 s on 16 vCPUs (AMD EPYC).", "Together these used 2.5 vCPU-hours."]}}